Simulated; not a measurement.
{"material": "amorphous SiO₂/largely crystalline HfO₂ with an oxide layer of 50% Ba and 50% Tl", "family": "dipole layers between amorphous silica and largely crystalline hafnia", "design": {"dopant": "Tl", "codopant": "Ba", "share": 50}, "added_cations_1e14_per_cm2": {"Ba": 3.63, "Tl": 3.63}, "method": "Learned potentials made this structure. NEP89 quenched the two films, and PET-MAD relaxed them, and then, with every mass set to 25 u, melted the middle of the stack at 5000 K, held it at 3200 K for 4.5 ps, cooled it to 1400 K in 9 ps and then to 100 K, and relaxed it. r²SCAN at 500 eV (PAW, Γ point, dipole correction) then relaxed it for up to 12 steps, towards 0.12 eV/Å. Atoms tagged 0 stayed where the potentials put them, and those tagged 2 moved as one body. The undoped stacks' and crystalline oxides' values were calculated beforehand in the DFT code, with the same PAW files. A threshold shift is the vacuum step of a blank, which is the same stack with a layer of HfO₂, less this stack's.", "check_against_measurements": "This method missed its check: for six elements, differences between mean shifts were 0.32 V off, where 0.25 was allowed and predicting no change gives 0.44. That supports a large change's direction, and not its size. The other quantities are unchecked. No measured shift was compared for Ba. No measured shift was compared for Tl.", "limits": "There is no silicon channel, gate metal or fixed charge, and the layer was put at the interface by hand. The potentials have no explicit long-range electrostatics. PET-MAD's energies favour large dipoles more than r²SCAN's do, so it probably exaggerates differences between layers. The slab's free faces can set its gap. The melt's height is fixed by an assumed volume for each oxide, which the added thickness mostly repeats.", "note": "This is one small glass. Its step scatters from glass to glass by 0.6 to 1.2 V, depending on the layer, so only the mean of many is a prediction. A state's shares are as the DFT code divides it among the atoms, and another division would give other shares.", "zero_of_the_shifts": "The blank only adds HfO₂ to HfO₂, which should shift nothing, yet its vacuum step lies 0.26 ± 0.05 V from that of the stack with no layer, for an unknown cause. So the zero of these shifts is unsure by about that much, and those from the blank were mostly more negative than the measured ones.", "threshold_shift_of_all_cells_V": {"mean": -1.198, "standard_error": 0.087, "cells": 123, "mean_from_the_stack_with_no_layer": -0.944}, "r2SCAN": {"vacuum_step_hafnia_less_silica_eV": 0.752, "slab_gap_eV": 3.038, "highest_filled_state_shares": {"O": 0.69, "Si": 0.01, "Hf": 0.02, "Tl": 0.26, "Ba": 0.02}, "lowest_empty_state_shares": {"O": 0.33, "Si": 0.03, "Hf": 0.03, "Tl": 0.56, "Ba": 0.05}, "threshold_shift_V": -2.432, "largest_force_left_eV_per_angstrom": 0.093, "dopants": {"Ba": {"effective_coordination_number": 4.11, "oxygen_bond_angstrom": 2.611, "share_of_its_oxygens_on_Si": 0.53, "share_of_its_oxygens_on_Hf": 0.47}, "Tl": {"effective_coordination_number": 2.37, "oxygen_bond_angstrom": 2.444, "share_of_its_oxygens_on_Si": 0.43, "share_of_its_oxygens_on_Hf": 0.57}}, "Si_O_Si_bridges": 45, "oxygens_on_one_Si": 6, "O_O_bonds": 0}, "structure_from_the_learned_potentials": {"cell_angstrom": [10.5, 10.5, 30.0], "elements": "O O Si O O Si O Si Si O O O Si O O O O O O O O O O Si O O O O O Si Si O Si Si O O O O Si O O O O Si Si O Si Si Si O O Si Si O Si O O O Si O O O Si O Si O O Si O O O Si O O Hf O O O Hf O Hf O O O O O O Hf O O Hf O O O O O Hf O Hf O Hf O Hf O Hf Hf O Hf Hf Hf O Hf O O Hf O O Hf O Hf O Hf O O O O O O O O Hf Hf O Hf O O O O Hf O Hf O O O Tl Ba O Ba Ba Ba O Tl O Tl O Tl O O", "tags": "10111001000001111011110001100110010111100010001010000010110100100001101012122121121112211211112112221122221222212121212211221221111211122221121211111111111111", "positions_angstrom": [[6.789, 7.232, 11.674], [4.267, 9.809, 9.094], [1.997, 1.288, 12.057], [9.6, 2.87, 14.193], [0.411, 1.64, 12.135], [1.011, 0.326, 7.046], [6.202, 9.382, 7.173], [7.667, 9.958, 12.974], [4.406, 6.244, 7.515], [1.91, 1.123, 5.945], [3.037, 5.492, 7.906], [6.726, 3.792, 5.486], [10.164, 8.204, 6.934], [1.01, 6.261, 10.328], [8.936, 0.386, 13.432], [2.393, 10.419, 12.843], [9.718, 4.266, 10.668], [7.624, 4.59, 7.904], [2.132, 9.009, 10.635], [6.301, 0.27, 13.089], [2.921, 2.564, 12.585], [2.685, 1.022, 10.544], [8.337, 10.475, 8.164], [10.288, 6.881, 9.475], [7.386, 8.302, 9.212], [1.742, 3.88, 9.629], [7.983, 9.544, 11.402], [5.408, 3.419, 7.767], [9.9, 5.67, 8.469], [2.073, 8.834, 12.295], [6.876, 7.089, 13.333], [10.489, 1.35, 7.752], [3.357, 1.663, 6.472], [0.818, 4.687, 10.697], [8.288, 2.269, 6.832], [1.249, 4.529, 12.238], [3.598, 5.2, 13.187], [1.923, 3.826, 14.737], [7.823, 8.068, 10.744], [9.252, 4.658, 5.982], [2.946, 2.609, 7.753], [0.332, 9.541, 6.321], [5.381, 7.003, 13.947], [2.288, 4.052, 8.081], [7.985, 3.82, 6.514], [8.599, 2.178, 9.468], [8.425, 3.315, 10.576], [4.647, 9.438, 7.553], [2.72, 10.125, 9.647], [0.233, 6.815, 6.299], [1.908, 10.267, 8.271], [6.268, 4.406, 8.757], [8.918, 1.454, 8.07], [4.84, 5.424, 6.149], [2.44, 4.046, 13.267], [10.433, 8.205, 8.548], [3.337, 7.862, 12.613], [6.847, 3.89, 10.226], [7.622, 9.087, 7.827], [9.189, 7.201, 10.625], [4.16, 0.255, 6.699], [5.475, 5.844, 8.724], [9.466, 1.864, 12.988], [4.175, 7.852, 7.305], [10.364, 5.351, 6.937], [8.543, 8.26, 6.774], [1.026, 4.237, 7.08], [3.777, 6.78, 13.762], [7.814, 5.914, 13.819], [4.233, 2.712, 5.556], [8.278, 2.487, 11.958], [5.255, 3.833, 6.171], [5.696, 5.909, 18.921], [6.78, 0.663, 24.454], [7.074, 2.372, 20.34], [6.783, 4.162, 24.464], [1.528, 0.661, 24.455], [8.228, 0.628, 20.708], [2.824, 9.403, 24.086], [0.447, 0.642, 20.886], [7.194, 5.94, 20.31], [9.55, 2.411, 22.695], [5.683, 0.667, 20.751], [0.453, 2.335, 18.91], [5.68, 2.474, 18.835], [9.221, 7.663, 24.507], [6.828, 5.909, 22.502], [4.444, 4.174, 19.338], [5.693, 4.118, 20.883], [6.824, 9.413, 22.497], [1.798, 5.896, 20.438], [2.925, 0.642, 20.37], [2.995, 7.614, 20.758], [5.713, 7.675, 20.884], [6.829, 2.419, 22.5], [0.523, 9.596, 18.784], [9.657, 4.115, 18.972], [1.576, 5.907, 22.502], [2.826, 2.407, 24.088], [6.78, 7.664, 24.456], [7.107, 9.399, 20.352], [8.51, 5.93, 18.685], [8.076, 9.409, 24.081], [4.296, 9.405, 22.695], [0.162, 0.661, 22.981], [8.077, 2.409, 24.085], [9.948, 4.075, 16.944], [8.077, 5.91, 24.088], [2.825, 5.904, 24.09], [0.162, 7.66, 22.982], [3.97, 7.657, 24.513], [4.402, 0.738, 18.949], [3.974, 4.155, 24.514], [8.175, 4.142, 20.475], [5.411, 7.657, 22.985], [0.448, 7.691, 20.69], [4.299, 5.907, 22.702], [9.666, 0.665, 19.289], [1.528, 7.656, 24.458], [0.165, 4.16, 22.985], [3.231, 5.895, 18.819], [1.815, 9.369, 20.339], [9.221, 0.657, 24.506], [9.548, 9.411, 22.689], [4.207, 0.47, 16.986], [3.969, 0.652, 24.508], [1.579, 2.417, 22.501], [2.925, 7.037, 15.091], [0.431, 4.13, 20.813], [3.204, 2.612, 18.752], [4.426, 7.612, 19.345], [5.416, 4.159, 22.989], [5.696, 9.317, 18.857], [1.826, 2.433, 20.358], [3.157, 9.113, 18.731], [4.301, 2.409, 22.701], [1.575, 9.408, 22.499], [9.224, 4.158, 24.508], [5.41, 0.657, 22.983], [8.219, 7.696, 20.455], [9.767, 7.617, 18.791], [1.532, 4.16, 24.463], [8.453, 2.275, 18.766], [9.549, 5.91, 22.698], [4.59, 2.094, 15.511], [5.407, 1.677, 11.478], [10.446, 7.583, 16.9], [10.169, 6.577, 14.19], [1.74, 5.428, 16.753], [1.956, 9.313, 16.454], [7.623, 8.528, 13.797], [6.874, 9.609, 16.653], [0.721, 8.362, 12.925], [0.449, 2.14, 16.009], [0.506, 5.818, 18.925], [7.806, 3.933, 15.748], [8.479, 9.514, 18.675], [2.981, 4.182, 20.728]]}, "structure_after_r2SCAN": {"cell_angstrom": [10.5, 10.5, 30.0], "elements": "O O Si O O Si O Si Si O O O Si O O O O O O O O O O Si O O O O O Si Si O Si Si O O O O Si O O O O Si Si O Si Si Si O O Si Si O Si O O O Si O O O Si O Si O O Si O O O Si O O Hf O O O Hf O Hf O O O O O O Hf O O Hf O O O O O Hf O Hf O Hf O Hf O Hf Hf O Hf Hf Hf O Hf O O Hf O O Hf O Hf O Hf O O O O O O O O Hf Hf O Hf O O O O Hf O Hf O O O Tl Ba O Ba Ba Ba O Tl O Tl O Tl O O", "tags": "10111001000001111011110001100110010111100010001010000010110100100001101012122121121112211211112112221122221222212121212211221221111211122221121211111111111111", "positions_angstrom": [[6.883, 7.11, 11.644], [4.267, 9.809, 9.094], [2.051, 1.196, 12.022], [9.794, 2.645, 14.26], [0.471, 1.544, 12.081], [1.011, 0.326, 7.046], [6.202, 9.382, 7.173], [7.684, 9.898, 13.013], [4.406, 6.244, 7.515], [1.91, 1.123, 5.945], [3.037, 5.492, 7.906], [6.726, 3.792, 5.486], [10.164, 8.204, 6.934], [1.022, 6.24, 10.292], [9.029, 0.255, 13.352], [2.491, 10.324, 12.778], [9.724, 4.26, 10.643], [7.624, 4.59, 7.904], [2.177, 8.933, 10.602], [6.381, 0.28, 13.277], [2.99, 2.479, 12.502], [2.692, 0.98, 10.499], [8.337, 10.475, 8.164], [10.288, 6.881, 9.475], [7.386, 8.302, 9.212], [1.746, 3.86, 9.609], [7.837, 9.544, 11.398], [5.408, 3.419, 7.767], [9.9, 5.67, 8.469], [2.211, 8.716, 12.268], [7.073, 6.947, 13.299], [10.489, 1.35, 7.752], [3.357, 1.663, 6.472], [0.821, 4.671, 10.674], [8.288, 2.269, 6.832], [1.296, 4.459, 12.181], [3.723, 5.099, 12.929], [2.056, 3.789, 14.597], [7.822, 8.057, 10.745], [9.252, 4.658, 5.982], [2.946, 2.609, 7.753], [0.332, 9.541, 6.321], [5.561, 6.758, 13.856], [2.288, 4.052, 8.081], [7.985, 3.82, 6.514], [8.599, 2.178, 9.468], [8.444, 3.291, 10.608], [4.647, 9.438, 7.553], [2.726, 10.086, 9.641], [0.233, 6.815, 6.299], [1.908, 10.267, 8.271], [6.268, 4.406, 8.757], [8.918, 1.454, 8.07], [4.84, 5.424, 6.149], [2.547, 3.98, 13.126], [10.433, 8.205, 8.548], [3.562, 7.82, 12.504], [6.863, 3.871, 10.222], [7.622, 9.087, 7.827], [9.233, 7.27, 10.621], [4.16, 0.255, 6.699], [5.475, 5.844, 8.724], [9.563, 1.749, 12.994], [4.175, 7.852, 7.305], [10.364, 5.351, 6.937], [8.543, 8.26, 6.774], [1.026, 4.237, 7.08], [3.971, 6.641, 13.577], [8.097, 5.86, 13.776], [4.233, 2.712, 5.556], [8.367, 2.448, 11.988], [5.255, 3.833, 6.171], [6.653, 5.328, 18.864], [7.779, 0.081, 24.408], [8.036, 1.805, 20.305], [7.782, 3.581, 24.418], [2.528, 0.079, 24.408], [9.197, 0.07, 20.693], [3.823, 8.822, 24.039], [1.435, 0.082, 20.837], [8.129, 5.362, 20.282], [10.549, 1.829, 22.649], [6.658, 0.086, 20.692], [1.416, 1.763, 18.844], [6.65, 1.893, 18.783], [10.22, 7.081, 24.46], [7.827, 5.328, 22.456], [5.402, 3.598, 19.276], [6.67, 3.548, 20.814], [7.824, 8.831, 22.451], [2.785, 5.327, 20.391], [3.904, 0.064, 20.339], [3.979, 7.042, 20.696], [6.687, 7.094, 20.815], [7.828, 1.837, 22.454], [1.474, 9.038, 18.77], [10.623, 3.549, 19.01], [2.576, 5.325, 22.456], [3.826, 1.825, 24.042], [7.78, 7.082, 24.41], [8.073, 8.83, 20.317], [9.44, 5.352, 18.681], [9.075, 8.828, 24.035], [5.296, 8.824, 22.649], [1.162, 0.079, 22.935], [9.076, 1.827, 24.039], [10.746, 3.599, 16.961], [9.076, 5.328, 24.041], [3.824, 5.323, 24.044], [1.161, 7.078, 22.935], [4.969, 7.075, 24.466], [5.379, 0.141, 18.947], [4.974, 3.573, 24.468], [9.155, 3.566, 20.466], [6.41, 7.075, 22.938], [1.431, 7.128, 20.662], [5.298, 5.325, 22.656], [10.621, 0.105, 19.279], [2.528, 7.075, 24.411], [1.165, 3.578, 22.939], [4.182, 5.326, 18.75], [2.79, 8.796, 20.306], [10.22, 0.075, 24.46], [10.547, 8.829, 22.643], [5.254, -0.094, 16.938], [4.968, 0.07, 24.462], [2.578, 1.835, 22.455], [3.134, 6.829, 14.92], [1.425, 3.547, 20.76], [4.17, 2.01, 18.685], [5.388, 7.042, 19.28], [6.415, 3.577, 22.942], [6.66, 8.754, 18.806], [2.796, 1.852, 20.301], [4.11, 8.558, 18.67], [5.301, 1.828, 22.655], [2.574, 8.826, 22.452], [10.224, 3.576, 24.462], [6.41, 0.075, 22.936], [9.184, 7.118, 20.441], [10.674, 7.068, 18.841], [2.531, 3.578, 24.417], [9.4, 1.709, 18.729], [10.548, 5.328, 22.652], [5.193, 1.792, 15.79], [5.473, 1.66, 11.642], [11.237, 7.089, 16.917], [10.494, 6.351, 14.433], [2.565, 5.051, 16.702], [2.737, 8.951, 16.476], [7.654, 8.453, 13.768], [7.763, 9.491, 16.65], [0.929, 8.142, 12.942], [1.016, 1.82, 15.768], [1.442, 5.273, 18.913], [8.441, 3.617, 16.28], [9.435, 8.952, 18.687], [3.961, 3.601, 20.66]]}, "run_times": ["melt and quench of 2 cells with the learned potential PET-MAD, 64 runs (158 atoms): 1,939 to 5,186 s each on 4 vCPUs (AMD EPYC, Intel Xeon).", "r²SCAN relaxation, 123 runs (158 atoms): 122 to 1,612 s each on 16 vCPUs (AMD EPYC, Intel Xeon).", "HSE06 single point, 4 runs (158 atoms): 371 to 1,193 s each on 16 vCPUs (AMD EPYC, Intel Xeon)."]}